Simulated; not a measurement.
{"formula": "Sc2NiZn16", "space_group": "R3m", "property": "electric field gradients and quadrupole couplings", "method": {"name": "r²SCAN", "program": "our DFT code", "known_error": "In our tests on 74 crystals, 83 quadrupole couplings of various elements lay typically 10% from the measured ones, and within 25% four times in five, though small ones can be far off."}, "notes": ["The gradients are for atoms at rest. Vzz is the tensor's principal value of largest size. A coupling is the size of eQVzz/h, for the isotope's tabulated quadrupole moment Q (Stone, IAEA, INDC(NDS)-0833, 2021). A site's number counts its element's sites in the structure's order.", "The gradient at Ni is less sure than the known error says. In our repeats of gradients over 0.3 × 10²¹ V/m² that passed our other checks, our DFT code's and VASP's sizes differed by over a quarter at 17 of 48 sites of Ni and 12 of 44 of Ir, against 4% of all others."], "caution": "Some of these results are doubtful; see the notes after them.", "structure": {"cell": {"a": 8.679, "c": 12.806}, "sites": [["Sc", "3a", 0, 0, 0], ["Sc", "3a", 0, 0, 0.3391], ["Ni", "3a", 0, 0, 0.5664], ["Zn", "3a", 0, 0, 0.7635], ["Zn", "9b", 0.1624, 0.8376, 0.4985], ["Zn", "9b", 0.1649, 0.8351, 0.1493], ["Zn", "9b", 0.173, 0.827, 0.8483], ["Zn", "18c", 0.0384, 0.3714, 0.331]], "relaxed_in": "r²SCAN", "starting_structure": "a calculated one from the Alexandria database"}, "values": {"sites": {"Sc1": {"Vzz_1e21_V_per_m2": 0.17, "asymmetry": 0.0, "Vzz_axis": "along c (towards a neighbouring Zn)", "isotope": "45Sc", "quadrupole_coupling_size_MHz": 0.901, "highest_NQR_line_MHz": 0.193}, "Sc2": {"Vzz_1e21_V_per_m2": -0.67, "asymmetry": 0.0, "Vzz_axis": "along c (towards a neighbouring Ni)", "isotope": "45Sc", "quadrupole_coupling_size_MHz": 3.55, "highest_NQR_line_MHz": 0.76}, "Ni": {"Vzz_1e21_V_per_m2": -1.44, "asymmetry": 0.0, "isotope": "61Ni", "quadrupole_coupling_size_MHz": 5.63, "highest_NQR_line_MHz": 2.82}, "Zn1": {"Vzz_1e21_V_per_m2": -4.0, "asymmetry": 0.0, "isotope": "67Zn", "quadrupole_coupling_size_MHz": 11.8, "highest_NQR_line_MHz": 3.54}, "Zn2": {"Vzz_1e21_V_per_m2": 0.86, "asymmetry": 0.75, "isotope": "67Zn", "quadrupole_coupling_size_MHz": 2.55, "highest_NQR_line_MHz": 0.702}, "Zn3": {"Vzz_1e21_V_per_m2": 2.27, "asymmetry": 0.19, "isotope": "67Zn", "quadrupole_coupling_size_MHz": 6.71, "highest_NQR_line_MHz": 2.0}, "Zn4": {"Vzz_1e21_V_per_m2": -1.96, "asymmetry": 0.71, "isotope": "67Zn", "quadrupole_coupling_size_MHz": 5.8, "highest_NQR_line_MHz": 1.61}, "Zn5": {"Vzz_1e21_V_per_m2": -2.44, "asymmetry": 0.67, "isotope": "67Zn", "quadrupole_coupling_size_MHz": 7.21, "highest_NQR_line_MHz": 2.02}}}, "ground_state": {"method": "r²SCAN", "program": "our DFT code", "energy_above_hull_meV_per_atom": 23, "magnetic_order": "none"}, "notes_on_the_results": {"notes": ["At Sc1, a coarser mesh of k-points changes the gradient by 18%.", "At Ni, Zn1, Zn2, Zn3, Zn4 and Zn5, a coarser mesh of k-points may change the gradient by up to a quarter, or by 0.04 × 10²¹ V/m² where it is small."]}, "run_times": {"this_property": ["Our DFT code, r²SCAN single point with electric field gradients, 2 runs (19 atoms): 30 s (400 k-points) and 50 s (864 k-points) on 16 vCPUs (AMD EPYC)."]}}